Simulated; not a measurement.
{"formula": "MnAl5", "space_group": "P-62m", "property": "magnetic ground state among collinear orders", "method": {"name": "r²SCAN", "program": "dft", "known_error": "On metals of V to Ni other than oxides and halides in our tests, it told rightly whether a magnet has a net moment or is an antiferromagnet in 82 of 96, made strong magnets' net moments 14% too large on average, and gave moments to 13 of 22 that have no magnetic order. Its competing phases and elements may have used one too. Put on one zero, their energies agreed within 0.13 meV per atom in nine of ten, but about one magnetic run in fifty ended in another state."}, "notes": ["The moments are spins alone, and a site's is that within a sphere whose radius is about 0.4 of its atom's shortest bond.", "A label such as Al1 counts that element's sites, in the structure's order.", "r²SCAN can give a metal moments that are too large, or that the real one lacks, and can choose the wrong order."], "caution": "Some of these results are doubtful; see the notes after them.", "structure": {"cell": {"a": 4.754, "c": 4.561}, "sites": [["Mn", "1a", 0, 0, 0], ["Al", "2c", "1/3", "2/3", 0], ["Al", "3g", 0.3209, 0, 0.5]], "relaxed_in": "r²SCAN", "starting_structure": "a calculated one from the Alexandria database"}, "values": {"magnetic_order": "antiferromagnetic", "kind_of_order_is_decided_in_this_method": true, "net_moment_μB_per_formula_unit": 0.0, "site_moments_μB": {"Mn": [2.89, -2.89], "Al1": [0.03, -0.03]}, "list_of_orders": [{"order": "the ground state's order (spins opposed in all of the Mn–Mn pairs at 4.56 Å and 2/3 at 4.75 Å)", "energy_meV_per_magnetic_atom": -300}, {"order": "spins opposed in none of the Mn–Mn pairs at 4.56 Å and 2/3 at 4.75 Å", "energy_meV_per_magnetic_atom": -268}, {"order": "spins opposed in all of the Mn–Mn pairs at 4.56 Å and none at 4.75 Å", "energy_meV_per_magnetic_atom": -263}, {"order": "parallel spins (1.1 μB on Mn)", "energy_meV_per_magnetic_atom": 0}]}, "ground_state": {"method": "r²SCAN", "program": "dft", "energy_above_hull_meV_per_atom": 62}, "notes_on_the_results": {"notes": ["By their coarse meshes of k-points, the list's energies can be several meV off.", "Spins are opposed in all of the Mn–Mn pairs at 4.56 Å and in 2/3 at 4.75 Å. The spins form alternating (101) layers, 3.1 Å apart.", "This is the lowest state found from 16 collinear starts. The list's distances and energies, per Mn, are from rougher runs with fewer k-points, on one structure close to the final one. With the two compared states relaxed and with the full k-points, this state lies 199 meV per Mn below parallel spins.", "By our own fit to the orders' energies, the couplings compete. So a non-collinear order, which this search leaves out, is likely to be lower.", "In its magnetic order, a distortion strains the crystal by up to 0.5% and shifts atoms by up to 0.01 Å, which is averaged out in the structure that is given."]}}